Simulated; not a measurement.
{"formula": "SrAu", "space_group": "Pnma", "property": "Mössbauer parameters", "of": {"nucleus": "197Au"}, "method": {"name": "r²SCAN", "program": "dft", "known_error": "Those of linear gold(I) were 11 to 38% too small, and those of square-planar gold(III) up to 1.9 mm/s off, most of all where the measured one is near zero."}, "notes": ["Spin–orbit coupling is left out, which can move the gradients at and beside Au. In our tests it moved some heavy elements' by next to nothing, and Bi's in Bi₂Se₃ by over half.", "The line was fitted to shifts from −1.47 to +2.45 mm/s, so one outside that range may be further off."], "structure": {"cell": {"a": 8.036, "b": 4.73, "c": 6.179}, "sites": [["Sr", "4c", 0.1817, 0.25, 0.1343], ["Au", "4c", 0.0388, 0.25, 0.6342]], "relaxed_in": "r²SCAN", "starting_structure": "a calculated one from the Alexandria database"}, "values": {"sites": {"Au": {"isomer_shift_mm_per_s": null, "quadrupole_splitting_mm_per_s": 1.44, "Vzz_1e21_V_per_m2": 12.7, "asymmetry": 0.67, "Vzz_axis": "at 89° to its shortest bond (to Au)"}}}, "ground_state": {"method": "r²SCAN", "program": "dft", "energy_above_hull_meV_per_atom": 0, "magnetic_order": "none"}, "notes_on_the_results": {"notes": ["The parameters are for atoms at rest. Velocities are for the γ ray of 77.3 keV. The splitting has the sign of eQVzz, for the ground level's tabulated quadrupole moment Q of +547 mb (Stone, IAEA, INDC(NDS)-0833, 2021).", "At Au the isomer shift comes out as +6.60 mm/s.", "By Löwdin's projections in the DFT code, Au's d orbitals hold 9.71 electrons, and dxy + dx²−y² − (dxz + dyz)/2 − dz² is −0.01, with z along the axis of Vzz. These counts move charge from anions to cations, so they compare only between sites with like neighbours, and to about 0.03 electron. A positive imbalance makes Vzz more positive, but uneven p orbitals, which aren't counted, often outweigh it.", "The isomer shift is against a source in Pt, from the density at the nucleus by a straight line that is fitted to the measured shifts of 12 sites. It misses those by nearly a fifth of their range, so the shift isn't given as a value."]}, "run_times": {"this_property": ["r²SCAN single point with electric field gradients (8 atoms, 1,620 k-points): 2.9 min on 4 vCPUs (Intel Xeon).", "r²SCAN single point with electric field gradients on a coarser k-mesh as a check (8 atoms, 800 k-points): 83 s on 4 vCPUs (Intel Xeon).", "r²SCAN single point (8 atoms, 378 k-points): 48 s on 4 vCPUs (Intel Xeon).", "Together these used 20 vCPU-minutes."]}}